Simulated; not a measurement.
{"formula": "C13H16O4S", "space_group": "P2_1", "property": "relaxed structure and formation energy", "method": {"name": "r²SCAN+rVV10", "program": "dft", "known_error": "On molecular and organic crystals with hydrogen in our tests, none with a Hubbard U, it put 14 formation energies 0.1 eV per atom below their measured enthalpies, and made volumes 5% too small, on average. Its competing phases and elements may have used any of our builds. Put on one zero, their energies agreed within 0.13 meV per atom in nine of ten, but about one magnetic run in fifty ended in another state."}, "notes": ["The hull is built from a list of measured and predicted phases of these elements, in the same method. Most of those were relaxed by a learned potential and then loosely by DFT, which in a few left the potential's cell as it was.", "The formation energy leaves out zero-point energy, which matters with so much hydrogen.", "The cohesive energy is relative to free atoms, and not to free molecules.", "An organic compound can lie far above the hull and still keep, since its bonds change only over high barriers.", "The groups are judged by their atoms' distances, and leave out bonds to metals.", "A label such as C1 counts that element's sites, in the structure's order.", "The formation energy is relative to graphite, H₂ molecules, O₂ molecules and orthorhombic S₈.", "Our list of phases has no other structure of this formula, so none was compared.", "In a crystal of molecules, the gap in r²SCAN+rVV10 was typically 35 to 45% narrower than by G₀W₀ in our tests."], "caution": "Some of these results are doubtful; see the notes after them.", "values": {"formation_energy_eV_per_atom": -0.197, "energy_above_hull_meV_per_atom": 256, "cohesive_energy_eV_per_atom": 4.67, "band_gap_eV": 3.89, "gap_is_direct": false, "least_direct_gap_eV": 3.93, "density_g_per_cm3": 1.44, "volume_Å3_per_atom": 9.1, "magnetic_order": "none", "covalent_groups_of_non_metals_per_formula_unit": {"C13H16O4S": 1}, "dimensions_of_bonding": 0, "is_polar": true, "nearest_neighbours_Å": {"C–H": 1.08, "C–C": 1.34, "C–O": 1.4, "O–S": 1.45}, "neighbours": {"C1, C7, C9, C10, C11 and C12": "1 H at 1.08 to 1.09 Å and 2 C at 1.34 to 1.45 Å (C–C–C 119 to 123°)", "C2": "1 H at 1.09 Å, 1 C at 1.34 Å and 1 S at 1.74 Å (C–C–S 122°)", "C3": "1 H at 1.08 Å and 3 C (1 at 1.45, 1 at 1.52 and 1 at 1.53 Å)", "C4": "2 H at 1.08 Å (117° apart) and 2 C at 1.48 and 1.53 Å (C–C–C 60°)", "C5": "1 H at 1.09 Å, 1 O at 1.40 Å and 2 C at 1.48 and 1.52 Å", "C6": "3 H (2 at 1.09 and 1 at 1.10 Å) and 1 O at 1.42 Å", "C8": "2 C at 1.39 Å (122° apart) and 1 S at 1.77 Å", "C13": "2 H at 1.09 Å (111° apart) and 2 O at 1.40 and 1.41 Å (O–C–O 113°)", "H1, H2, H3, H4, H5, H6, H7, H8, H9, H10, H11, H12, H13, H14, H15 and H16": "1 C at 1.08 to 1.10 Å", "O1 and O2": "1 S at 1.45 Å", "O3 and O4": "2 C at 1.40 to 1.42 Å (112 to 114° apart)", "S": "2 O at 1.45 Å (119° apart) and 2 C at 1.74 and 1.77 Å"}, "lowest_mixture_of_other_formulas": [{"formula": "H2O", "space_group": "R-3", "share_of_atoms": 0.353, "formation_energy_eV_per_atom": -1.067, "structure_is_from": "the Materials Project"}, {"formula": "C", "share_of_atoms": 0.324}, {"formula": "CH4", "space_group": "I-43m", "share_of_atoms": 0.294, "formation_energy_eV_per_atom": -0.258, "structure_is_from": "the Materials Project"}, {"formula": "S", "share_of_atoms": 0.029}], "energy_above_that_mixture_meV_per_atom": 256}, "structure": {"cell": {"a": 8.356, "b": 7.584, "c": 9.959, "beta": 101.47}, "sites": [["C", "2a", 0.0231, 0, 0.2753], ["C", "2a", 0.061, 0.5961, 0.8278], ["C", "2a", 0.1142, 0.8426, 0.254], ["C", "2a", 0.1366, 0.6887, 0.3551], ["C", "2a", 0.2759, 0.8072, 0.3498], ["C", "2a", 0.2631, 0.2968, 0.5694], ["C", "2a", 0.3068, 0.2568, 0.0656], ["C", "2a", 0.3581, 0.7781, 0.8534], ["C", "2a", 0.401, 0.3106, 0.9726], ["C", "2a", 0.4508, 0.7229, 0.7592], ["C", "2a", 0.3807, 0.2132, 0.1994], ["C", "2a", 0.4304, 0.8222, 0.9872], ["C", "2a", 0.5037, 0.6229, 0.3609], ["H", "2a", 0.0295, 0.0438, 0.3804], ["H", "2a", 0.1108, 0.806, 0.1482], ["H", "2a", 0.0801, 0.6974, 0.4435], ["H", "2a", 0.1347, 0.561, 0.3066], ["H", "2a", 0.0714, 0.561, 0.935], ["H", "2a", 0.1752, 0.2485, 0.0341], ["H", "2a", 0.1755, 0.3341, 0.4776], ["H", "2a", 0.2013, 0.2174, 0.6358], ["H", "2a", 0.3137, 0.9007, 0.4327], ["H", "2a", 0.3437, 0.3456, 0.8687], ["H", "2a", 0.3929, 0.6953, 0.654], ["H", "2a", 0.3133, 0.4155, 0.6248], ["H", "2a", 0.4329, 0.523, 0.403], ["H", "2a", 0.3081, 0.1735, 0.2729], ["H", "2a", 0.3571, 0.8668, 0.0584], ["H", "2a", 0.5709, 0.5647, 0.2883], ["O", "2a", 0.1097, 0.8395, 0.6555], ["O", "2a", 0.0894, 0.9228, 0.8942], ["O", "2a", 0.3996, 0.7488, 0.2847], ["O", "2a", 0.3882, 0.196, 0.5273], ["S", "2a", 0.1445, 0.8006, 0.801]], "relaxed_in": "r²SCAN+rVV10", "before_relaxation": {"source": "a measured one from the Crystallography Open Database", "space_group": "P2_1", "cell": {"a": 8.604, "b": 8.287, "c": 10.11, "beta": 107.15}, "sites": [["C", "2a", 0.0227, 0, 0.2619], ["C", "2a", 0.0631, 0.5992, 0.8381], ["C", "2a", 0.0861, 0.8435, 0.2399], ["C", "2a", 0.1005, 0.705, 0.3383], ["C", "2a", 0.2502, 0.7927, 0.3287], ["C", "2a", 0.3128, 0.2417, 0.5856], ["C", "2a", 0.3239, 0.2314, 0.0837], ["C", "2a", 0.3449, 0.7632, 0.8469], ["C", "2a", 0.3926, 0.2935, 0.9893], ["C", "2a", 0.4139, 0.698, 0.7514], ["C", "2a", 0.4241, 0.1805, 0.2142], ["C", "2a", 0.4412, 0.8153, 0.9776], ["C", "2a", 0.4434, 0.5905, 0.336], ["H", "2a", 0.0431, 0.0345, 0.353], ["H", "2a", 0.0617, 0.812, 0.1424], ["H", "2a", 0.0659, 0.7223, 0.4202], ["H", "2a", 0.0812, 0.5972, 0.2996], ["H", "2a", 0.0865, 0.5662, 0.9298], ["H", "2a", 0.2081, 0.2379, 0.0437], ["H", "2a", 0.228, 0.272, 0.5038], ["H", "2a", 0.2672, 0.1793, 0.6451], ["H", "2a", 0.3041, 0.8639, 0.4061], ["H", "2a", 0.3268, 0.3215, 0.9015], ["H", "2a", 0.3487, 0.6666, 0.6644], ["H", "2a", 0.3629, 0.3371, 0.6334], ["H", "2a", 0.3741, 0.5193, 0.3697], ["H", "2a", 0.3772, 0.1344, 0.2771], ["H", "2a", 0.3944, 0.8631, 0.0399], ["H", "2a", 0.49, 0.5285, 0.2757], ["O", "2a", 0.069, 0.8209, 0.6554], ["O", "2a", 0.0941, 0.9005, 0.8986], ["O", "2a", 0.35, 0.7163, 0.2607], ["O", "2a", 0.428, 0.1507, 0.5487], ["S", "2a", 0.131, 0.7837, 0.8038]]}}, "measured": ["Measured at an unlisted temperature: a = 8.604 Å, b = 8.287 Å, c = 10.110 Å and β = 107.15° (Organic letters, 2003; COD 1507372). The relaxed volume is 10.2% smaller. In the measured cell, the relaxed fractional coordinates put the farthest atom 0.69 Å from its measured place."], "notes_on_the_results": {"notes": ["DFT reaches this structure both by itself and after a learned potential has taken the relaxation's first steps. No distortion of lower symmetry was looked for, except any that an order of spins or orbitals brings, so the crystal may be unstable against one.", "The crystal's relaxation moved far from the starting structure.", "Its volume ends 10% smaller and its cell's b ends 8% shorter than in the measured structure from which it began. The calculation leaves out thermal and zero-point expansion.", "The strongest bonds, judged by their lengths, form separate C₁₃H₁₆O₄S groups, and the shortest contact between those is H–H at 2.23 Å. Between atoms other than H it is C–O at 3.08 Å.", "No moments survive from a start with parallel spins.", "The band gap is indirect, from Γ to the zone-boundary point k = (0, 0, 0.5). The least direct gap lies at a point near k = (0.03, 0, 0.22). Here k is in the reciprocal axes of the conventional cell."]}, "run_times": {"relaxation_and_ground_state": ["The learned potential PET-MAD, first guess at the structure, which DFT may not use (68 atoms): 54 s on 4 vCPUs (AMD EPYC).", "r²SCAN+rVV10 single point, 2 runs (68 atoms, 18 k-points, spin-polarised): 20 to 23 s each on 16 vCPUs (AMD EPYC).", "r²SCAN+rVV10 relaxation, 5 runs (68 atoms): from 14 s (18 k-points, 2 steps) to 54 s (18 k-points, 17 steps) on 16 vCPUs (AMD EPYC), summing to 2.8 min.", "r²SCAN+rVV10 single point with band energies, 3 runs (68 atoms, 18 k-points): from 25 s (bands at 22 k-points) to 47 s (bands at 68 k-points) on 16 vCPUs (AMD EPYC), summing to 1.7 min.", "Together these used 87 vCPU-minutes."]}}